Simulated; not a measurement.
{"formula": "GdHPo", "space_group": "P-6m2", "property": "orbital make-up of the electronic states", "method": {"name": "r²SCAN, with Löwdin's projections of the states", "program": "our DFT code", "known_error": "In our tests on 61 crystals, our DFT code and VASP agreed within 0.05 eV on a centre and 1 point on a share nine times in ten, but another choice of orbitals often changes a share by 10 to 60% of itself, and typically moves a centre by 0.1 eV, or by 0.3 for an early metal's d and 0.7 for a metal's p."}, "notes": ["Our DFT code projects the states on free atoms' orbitals, made orthogonal by Löwdin's method, and our own script averages over energy, so counts and shares are approximate.", "A shell's centre is the mean energy of the middle 80% of its filled states, over all its element's atoms, and its marks are the means around their 10% and 90% points. Its count includes its share of the bonds, so a formally empty shell has one too.", "r²SCAN puts Gd's filled 4f states about 3 eV too high, and its empty ones too low.", "Energies are from the valence-band top, and states are counted down to −12 eV, or −17 for Gd 5d and Po 6p. A shell may have gaps between its marks, so its centre is a mean and needn't be a level. Weight in a distant band can pull a mark far out, and the centre too.", "The shares of the highest filled and the lowest empty state are means over any states that are degenerate with them. Those within 0.3 eV can differ, since a flatter band nearby can outweigh that state.", "The rest of the states lies in shells that aren't named, such as most elements' outer s, or in no orbital, as between the atoms. Most metals' empty p shells aren't projected on, so their neighbours' counts and shares take in part of that weight.", "The d shell of Gd is wide enough to take in part of the neighbours' states, so its weight in the filled states can be too high.", "These states are calculated without spin–orbit coupling, which would split Gd 4f and Po 6p.", "The remaining notes are on the crystal's structure and ground state.", "Nearly all the compounds of Po from which the hull is built are copies of like elements' compounds, so a missing competing phase is likelier than usual.", "Without spin–orbit coupling, the gap in r²SCAN of a compound of Pb, Bi or Po can be far wider than the real one, as it is in PbTe and Bi₂Te₃.", "With spin–orbit coupling a gap in r²SCAN is usually too narrow, so it needn't be nearer the real one than the gap without.", "r²SCAN can choose the wrong magnetic order, or give one to a crystal that really has none."], "values": {"filled_shells": {"Gd 5d": {"electrons_per_atom": 2.1, "centre_eV": -2.27, "lower_mark_eV": -7.5, "upper_mark_eV": -0.7}, "Gd 4f": {"electrons_per_atom": 7.1, "centre_eV": -4.96, "lower_mark_eV": -5.0, "upper_mark_eV": -4.9}, "H 1s": {"electrons_per_atom": 1.2, "centre_eV": -3.17, "lower_mark_eV": -4.6, "upper_mark_eV": -1.2}, "Po 6p": {"electrons_per_atom": 4.4, "centre_eV": -1.92, "lower_mark_eV": -4.0, "upper_mark_eV": -0.6}}, "shares_within_0.3_eV_of_the_valence_band_top_percent": {"Po 6p": 63, "Gd 5d": 25, "H 1s": 7, "Gd 4f": 4, "the rest": 1}, "shares_within_0.3_eV_of_the_conduction_band_bottom_percent": {"Gd 4f": 89, "Gd 5d": 8, "Po 6p": 1, "the rest": 3}, "shares_of_the_highest_filled_state_percent": {"Po 6p": 39, "H 1s": 36, "Gd 4f": 13, "Gd 5d": 10, "the rest": 2}, "shares_of_the_lowest_empty_state_percent": {"Gd 4f": 57, "Gd 5d": 28, "H 1s": 2, "Po 6p": 2, "the rest": 12}}, "structure": {"cell": {"a": 4.104, "c": 4.398}, "sites": [["Gd", "1a", 0, 0, 0], ["H", "1c", "1/3", "2/3", 0], ["Po", "1f", "2/3", "1/3", 0.5]], "relaxed_in": "r²SCAN", "starting_structure": "a guess, made by putting other elements into another crystal's structure, with its cell estimated from like compounds, by learned potentials and a fit to DFT's volumes"}, "ground_state": {"method": "r²SCAN", "program": "our DFT code", "energy_above_hull_meV_per_atom": 0, "magnetic_order": "antiferromagnetic"}, "run_times": {"this_property": ["Our DFT code, r²SCAN single point with density of states (6 atoms, 147 k-points, 1,792-point k-mesh for the density of states, spin-polarised): 17 s on 16 vCPUs (Intel Xeon)."]}}